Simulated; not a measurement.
{"formula": "Ti5Si4", "space_group": "P4_12_12", "property": "lattice thermal conductivity", "of": {"temperature_K": 600}, "method": {"name": "the phonons' Boltzmann equation with three-phonon, four-phonon and isotope scattering but none by electrons, and wave-like tunnelling between branches, on forces from r²SCAN", "program": "The DFT code, phono3py 4.13 and FourPhonon 1.3, with our own scripts for the force constants", "known_error": "In our test on six metals, against the lattice's part in published calculations that have the electrons' scattering, three came within 15% and three were about 2 to 4 times too high, and four carbides and nitrides that we checked for their high values were 4 to 9 times too high."}, "notes": ["The conductivity is a mean over directions, for the perfect lattice as it is at 0 K, whether or not that survives to this temperature.", "The force constants were fitted to the forces in 40 randomly displaced supercells, without the long-range forces of Born charges, which need a gap.", "In r²SCAN the crystal has no gap, or one of under 0.1 eV. Heat that electrons carry, which is most of a good metal's, is left out, and so is their scattering of phonons. In our test, InAs, InSb and black phosphorus, whose calculated gaps are under 0.1 eV, came within 13% of their measured conductivities. Cu, TiC and θ-TaN came within 15% of the lattice's part in published calculations that have that scattering, but W was 4 times as high. Al was about 2 to 3.5 times as high as published even without it. TiN, HfN, TaC and NbC, which were checked for their high values, were 4 to 9 times as high as published lattice parts.", "The strongest bonds set the cubic forces' share, which says little of a loosely held atom.", "The carriers' medians are weighted by the heat that each mode carries, and that of the free path needn't be the product of the other two. These medians follow whichever modes still carry the heat, so more scattering can raise them.", "Branches are counted from the lowest at each wavevector.", "The phonons' mesh has 147 wavevectors, and a listed mode's share of the heat is that of all its equivalent wavevectors together. The modes nearest Γ also stand for the longer waves that the mesh misses, so their shares, and those of the lowest frequencies, depend on the mesh.", "Tunnelling between branches is in the conductivity, and is left out of the shares of the heat and of the medians. Tunnelling isn't calculated again for any figure in grains, with one isotope or without four-phonon scattering.", "The grains' walls are taken to scatter every phonon.", "The heat capacity and the diffusivity too are the vibrations' alone.", "The supercells' electrons are smeared by 0.2 eV, which weakens any anomaly that comes from the Fermi surface.", "Wavevectors q are in the reciprocal axes of the conventional cell."], "structure": {"cell": {"a": 6.684, "c": 12.157}, "sites": [["Ti", "4a", 0.1713, 0.1713, 0], ["Ti", "8b", 0.0028, 0.3458, 0.2178], ["Ti", "8b", 0.0041, 0.8507, 0.1219], ["Si", "8b", 0.0453, 0.3007, 0.8131], ["Si", "8b", 0.1427, 0.7946, 0.9227]], "relaxed_in": "r²SCAN", "starting_structure": "a calculated one from the Materials Project"}, "values": {"conductivity_W_per_m_K": 4.5, "conductivity_by_axis_W_per_m_K": {"a": 4.8, "b": 4.8, "c": 3.8}, "isotopically_pure_conductivity_W_per_m_K": 4.5, "conductivity_in_100_nm_grains_W_per_m_K": 3.5, "lattice_thermal_diffusivity_mm2_per_s": 1.7, "isochoric_heat_capacity_MJ_per_m3_K": 2.63, "heat_carriers": {"median_free_path_nm": 24, "median_speed_km_per_s": 4.5, "median_lifetime_ps": 5.3, "percent_of_heat_capacity_that_carries_half_the_heat": 0.85}, "frequency_below_which_heat_is_carried_cm-1": {"50%": 91, "90%": 162}, "percent_of_heat_by_frequency_cm-1": {"0 to 50": 11, "50 to 75": 21, "75 to 100": 21, "100 to 125": 23, "125 to 150": 12, "150 to 175": 2, "175 to 200": 1, "200 to 225": 2, "225 to 250": 1, "over 250": 4}, "percent_of_heat_by_branch": {"1": 23, "2": 22, "3": 23, "4": 7, "5": 11, "6": 1, "7 to 108": 14}, "modes_that_carry_the_most_heat": [{"branch": 3, "at": "q = (1/7, 0, 0)", "equivalent_wavevectors": 4, "frequency_cm-1": 58, "speed_km_per_s": 7.9, "lifetime_ps": 15, "percent_of_heat": 7.8}, {"branch": 5, "at": "q = (1/7, 1/7, 1/3)", "equivalent_wavevectors": 8, "frequency_cm-1": 105, "speed_km_per_s": 6.8, "lifetime_ps": 5.6, "percent_of_heat": 3.9}, {"branch": 2, "at": "q = (1/7, 0, 1/3)", "equivalent_wavevectors": 8, "frequency_cm-1": 58, "speed_km_per_s": 4.8, "lifetime_ps": 8.0, "percent_of_heat": 3.4}, {"branch": 3, "at": "q = (1/7, 1/7, 0)", "equivalent_wavevectors": 4, "frequency_cm-1": 82, "speed_km_per_s": 7.5, "lifetime_ps": 7.0, "percent_of_heat": 2.9}, {"branch": 1, "at": "q = (1/7, 0, 1/3)", "equivalent_wavevectors": 8, "frequency_cm-1": 55, "speed_km_per_s": 4.7, "lifetime_ps": 7.0, "percent_of_heat": 2.8}, {"branch": 1, "at": "q = (1/7, 0, 0)", "equivalent_wavevectors": 4, "frequency_cm-1": 33, "speed_km_per_s": 4.6, "lifetime_ps": 15, "percent_of_heat": 2.7}, {"branch": 1, "at": "q = (2/7, 1/7, 1/3)", "equivalent_wavevectors": 16, "frequency_cm-1": 86, "speed_km_per_s": 4.2, "lifetime_ps": 5.8, "percent_of_heat": 2.6}, {"branch": 5, "at": "q = (2/7, 1/7, 1/3)", "equivalent_wavevectors": 16, "frequency_cm-1": 134, "speed_km_per_s": 5.0, "lifetime_ps": 3.9, "percent_of_heat": 2.5}], "heat_capacity_weighted_anharmonic_linewidth_percent_of_frequency": 1.1, "cubic_forces_at_classical_thermal_displacements_percent_of_harmonic": 18, "four_phonon_percent_of_heat_carrying_phonons_scattering": 5, "tunnelling_percent_of_conductivity": 11}, "ground_state": {"method": "r²SCAN", "program": "dft", "energy_above_hull_meV_per_atom": 0, "magnetic_order": "none"}, "notes_on_the_results": {"notes": ["The conductivity would be 5% higher without four-phonon scattering, and unchanged in the relaxation-time approximation.", "Our own correction for the longest sound waves, which phono3py's mesh samples poorly, gives 14% of the conductivity.", "A separate calculation of its harmonic spectrum, by frozen waves, found no imaginary mode at its own wavevectors."]}, "run_times": {"this_property": ["Drawing of randomly displaced supercells: 3 s on 4 vCPUs (AMD EPYC).", "r²SCAN single point, 44 runs: from 49 s (108 atoms, 12 k-points) to 3.1 min (180 atoms, 15 k-points) on 16 vCPUs (AMD EPYC), summing to 83 min.", "phono3py and FourPhonon, phonon Boltzmann transport with three-phonon scattering and randomly sampled four-phonon processes, after a fit of force constants to given forces (36 atoms, 147 three-phonon q-points): 5.8 min on 16 vCPUs (Intel Xeon).", "Together these used 24 vCPU-hours."]}}